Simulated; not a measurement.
{"material": "P4/mbm YB₄(110) on P6₃/mmc Zr(10-10)", "family": "joints between two conductors", "design": {"substrate": "Zr", "film": "YB4", "fit": 1}, "method": "One abrupt interface between two stoichiometric slabs in vacuum, at 0 K, with the film strained to the substrate. Indices are on the axes of each space group's standard setting. Each crystal was relaxed beforehand in r²SCAN+rVV10 in VASP. The learned potential PET-MAD ranked its faces and endings, and with D3 chose the arrangement, and but for magnetic metals and some other magnets set the film's thinning and inner displacements and each slab's far face, which DFT holds as they are. r²SCAN+rVV10 in our DFT code (PAW, 480 eV, dipole correction) relaxed up to 6 Å on each side of the interface, and the same atoms of each slab alone, for up to three pairs of endings. The values are those of the pair with the highest work of separation less the cost of its two cuts, which is the potential's less what the bare slabs gain in DFT.", "check_against_measurements": {"summary": "The works were compared with published values for 30 pairs. The 6 pairs of solid elements, whose values rest on estimated surface energies, were 0.27 J/m² off (root mean square), but the 24 of a metal on a carbide, nitride or boride, mostly measured as liquid drops and then raised by 28% (the median by which the solid metals' calculated surface energies exceed their liquids' measured surface tensions), were 1.3 J/m² too high on average, and their differences hardly beat predicting none (1.15 against 1.26 J/m²). The work functions of 41 faces, nearly all of elements, were 0.31 eV off, and 0.11 eV too low on average. Works between other compounds, and the distance, are unchecked. About a fifth of the library was added after this comparison: most of its magnets, ordered alloys and semimetals, every crystal of over 24 atoms, and those with Pr, Nd or a noble gas.", "properties": {"work of separation": {"bar": "missed, with an error in a change of 1.18 J/m², against a bar of 0.45 and 1.44 for predicting no change", "least_change_taken_as_resolved": "1.45 J/m²"}, "contact potential": {"bar": "missed, with an error in a change of 0.41 eV, against a bar of 0.30 and 0.82 for predicting no change", "least_change_taken_as_resolved": "0.45 eV"}}}, "warnings": ["Nothing tests how far the two crystals would react in time, or whether this interface could be grown. Other faces, endings or oxygen contents can give very different values."], "substrate": {"formula": "Zr", "space_group": "P6_3/mmc", "lattice_lengths_A": [3.236, 3.236, 5.14], "face": "(10-10)", "cells_in_the_ending": 1, "outer_planes_before_relaxing": "Zr, Zr at 0.9 Å, Zr at 2.8 Å", "bare_work_function_eV": 3.9}, "film": {"formula": "YB4", "space_group": "P4/mbm", "lattice_lengths_A": [7.096, 7.096, 4.013], "face": "(110)", "cells_in_the_ending": 1, "outer_planes_before_relaxing": "B, B₂ at 0.6 Å, YB₂ at 0.9 Å, B₄ at 1.6 Å", "on_the_relaxed_bare_face": "each element's outermost atom lies at a depth of 0.0 Å for B and 0.5 Å for Y", "note": "The lattice lengths are the unstrained crystal's, and the bare levels the strained film's.", "bare_work_function_eV": 4.82}, "fit": "2 cells of YB₄(110) on 5 of Zr(10-10), with [001] along [2-423], in 83.2 Å² and 170 atoms; the film is strained by +3.5% and −0.3% in the plane and −0.6% along its normal", "values": {"work_of_separation_J_per_m2": 4.14, "shortest_distance_across_A": 2.35, "contact_potential_eV": 0.91}, "standard_errors": {}, "definitions": {"work_of_separation_J_per_m2": "The energy to part the interface into two relaxed slabs, with the film still strained.", "shortest_distance_across_A": "The shortest distance between an atom of the substrate and one of the film.", "contact_potential_eV": "The film's work function less the substrate's, on the bare faces that join."}, "search": ["the learned potential PET-MAD, with D3's dispersion, relaxed 32 placings of 2 pairs of endings, and has a work of separation of 4.32 J/m² for this one", "Zr ends, before relaxing and in one cell of its face, in Zr, Zr at 0.9 Å, Zr at 2.8 Å", "YB₄ ends, before relaxing and in one cell of its face, in B, B₂ at 0.6 Å, YB₂ at 0.9 Å, B₄ at 1.6 Å"], "other_endings": ["in the same DFT with YB₄ ending in Y₂B₂, B at 0.9 Å, B₂ at 1.4 Å, YB₂ at 1.8 Å, which ranks 1.29 J/m² behind: contact potential −0.89 eV and work of separation 2.86 J/m², with a bare work function of 3.01 eV for YB₄ and B–Zr nearest across (its joined cell's furthest atom, of Zr, moved 1.51 Å; less sure, for a rearranged joined cell)"], "bonding": "shortest distance across 2.35 Å (B–Zr, the film's atom first); contacts within 1.17 times their covalent radii and 0.7 Å of both atoms' shortest: B–Zr 40.9 per nm² at 2.35–2.91 Å, Y–Zr 3.6 per nm² at 3.17–3.41 Å", "structure": {"cell_A": [[-6.473, 5.14, 0.0], [-3.236, -10.28, 0.0], [0.0, 0.0, 40.32]], "symbols": "Zr Zr Zr Zr Zr Zr Zr Zr Zr Zr Zr Zr Zr Zr Zr Zr Zr Zr Zr Zr Zr Zr Zr Zr Zr Zr Zr Zr Zr Zr Zr Zr Zr Zr Zr Zr Zr Zr Zr Zr Zr Zr Zr Zr Zr Zr Zr Zr Zr Zr Y Y B B B B B B B Y B B B B Y B B B B B Y Y B B B B B B B Y B B B B Y B B B B B Y Y B B B B B B B Y B B B B Y B B B B B Y Y B B B B B B B Y B B B B Y B B B B B Y Y B B B B B B B Y B B B B Y B B B B B Y Y B B B B B B B Y B B B B Y B B B B B", "substrate_atoms": 50, "positions_from_the_learned_potential_A": [[-3.25, -1.28, 6.75], [-4.87, -3.85, 7.64], [-4.86, -1.28, 9.44], [-6.48, -3.85, 10.35], [-3.24, -1.28, 12.21], [-4.85, -3.86, 13.14], [-4.89, -1.27, 14.92], [-6.21, -3.83, 16.06], [-3.04, -1.35, 17.44], [-4.51, -3.21, 19.03], [-6.49, -6.42, 6.75], [-4.87, 1.29, 7.64], [-4.86, 3.86, 9.44], [-6.48, 1.29, 10.35], [-6.47, -6.43, 12.21], [-4.85, 1.28, 13.14], [-8.09, -6.34, 15.03], [-6.47, 1.3, 15.87], [-6.58, -6.44, 17.77], [-4.98, 1.68, 18.86], [-6.49, 3.86, 6.75], [-1.63, -3.85, 7.64], [-1.63, -1.28, 9.44], [-3.24, -3.85, 10.35], [-6.47, 3.86, 12.21], [-1.62, -3.86, 13.14], [-1.64, -1.29, 14.87], [-3.2, -3.93, 15.84], [-6.55, 3.67, 17.9], [-1.67, -4.42, 18.52], [-3.25, -6.42, 6.75], [-1.63, 1.29, 7.64], [-4.86, -6.42, 9.44], [-3.24, 1.29, 10.35], [-3.24, -6.43, 12.21], [-4.85, -9.0, 13.14], [-4.87, -6.46, 14.98], [-3.33, 1.34, 15.93], [-3.83, -6.52, 17.99], [-1.62, 0.64, 19.04], [-6.49, -1.28, 6.75], [-8.1, -3.85, 7.64], [-8.1, -1.28, 9.44], [-3.24, -8.99, 10.35], [-6.47, -1.28, 12.21], [-8.09, -3.86, 13.14], [-8.13, -1.41, 15.37], [-3.48, -9.12, 16.02], [-6.04, -1.06, 18.0], [-8.07, -3.59, 18.28], [-5.06, -3.68, 33.57], [-7.45, -6.54, 33.57], [-1.88, -3.14, 33.55], [-0.9, -1.93, 33.56], [-4.64, -6.39, 32.87], [-6.64, 4.04, 32.35], [-2.63, -3.97, 32.35], [-5.56, -7.48, 31.95], [-3.71, -5.3, 31.95], [-3.01, -1.25, 31.89], [-2.04, 1.19, 31.22], [-3.97, 2.73, 31.22], [-3.99, -3.69, 31.23], [-2.06, -5.24, 31.22], [-6.25, -5.11, 30.57], [-6.91, 3.71, 30.54], [-2.35, -3.64, 30.54], [-5.81, -7.79, 30.16], [-3.46, -5.0, 30.17], [-1.4, -2.54, 29.63], [-1.86, 0.14, 28.75], [-4.18, -2.64, 28.75], [-5.2, -7.05, 28.75], [-4.06, -5.74, 28.75], [-1.4, -2.54, 27.88], [-3.45, -5.0, 27.33], [-5.81, -7.78, 27.33], [-2.34, -3.63, 26.95], [-0.46, -1.44, 26.95], [-6.25, -5.11, 26.95], [-2.06, -5.24, 26.26], [-3.97, -3.69, 26.26], [-3.97, 2.73, 26.26], [-2.06, 1.19, 26.26], [-3.02, -1.25, 25.56], [-3.69, -5.3, 25.57], [-5.58, -7.49, 25.57], [-2.58, -3.93, 25.19], [-6.69, 3.99, 25.19], [-4.64, -6.39, 24.64], [-5.11, -3.74, 23.78], [-7.47, -6.53, 23.73], [-1.94, -3.21, 23.77], [-0.82, -1.87, 23.75], [-4.65, -6.39, 22.88], [-6.69, 3.99, 22.3], [-2.55, -3.94, 22.36], [-5.65, -7.47, 21.95], [-3.62, -5.32, 21.98], [-2.98, -1.27, 21.94], [-2.02, 1.26, 21.35], [-4.06, 2.63, 21.16], [-4.0, -3.76, 21.37], [-1.97, -5.16, 21.17], [-6.31, -5.14, 20.85], [-0.57, -1.31, 20.52], [-2.42, -3.53, 20.62], [-5.86, -7.75, 20.12], [-3.45, -5.04, 20.19], [-1.71, -2.27, 19.67], [-8.3, -1.1, 33.57], [-4.22, -9.11, 33.57], [-5.11, -0.56, 33.55], [-4.14, 0.64, 33.56], [-7.88, -3.82, 32.87], [-3.41, 1.47, 32.35], [-5.86, -1.4, 32.35], [-8.79, -4.91, 31.95], [-6.95, -2.73, 31.95], [-6.25, 1.32, 31.89], [-5.28, 3.76, 31.22], [-0.73, 0.16, 31.22], [-7.22, -1.12, 31.23], [-5.3, -2.67, 31.22], [-3.01, -7.68, 30.57], [-3.68, 1.14, 30.54], [-5.59, -1.07, 30.54], [-9.04, -5.22, 30.16], [-6.69, -2.43, 30.17], [-4.63, 0.03, 29.63], [-5.09, 2.71, 28.75], [-7.42, -0.07, 28.75], [-8.44, -4.48, 28.75], [-7.3, -3.17, 28.75], [-4.63, 0.03, 27.88], [-6.69, -2.43, 27.33], [-9.05, -5.21, 27.33], [-5.58, -1.06, 26.95], [-3.69, 1.13, 26.95], [-3.02, -7.68, 26.95], [-5.3, -2.67, 26.26], [-7.21, -1.12, 26.26], [-0.73, 0.16, 26.26], [-5.3, 3.76, 26.26], [-6.25, 1.32, 25.56], [-6.93, -2.73, 25.57], [-8.81, -4.92, 25.57], [-5.81, -1.36, 25.19], [-3.45, 1.42, 25.19], [-7.87, -3.82, 24.63], [-8.26, -1.12, 23.75], [-4.19, -9.06, 23.79], [-5.21, -0.62, 23.75], [-4.09, 0.71, 23.77], [-7.87, -3.82, 22.86], [-3.47, 1.42, 22.35], [-5.79, -1.35, 22.3], [-8.79, -4.96, 21.93], [-6.93, -2.69, 21.95], [-6.29, 1.32, 22.0], [-5.38, 3.7, 21.13], [-0.73, 0.24, 21.34], [-7.12, -1.08, 21.13], [-5.3, -2.75, 21.36], [-2.96, -7.64, 20.92], [-3.58, 0.96, 20.63], [-5.42, -1.2, 20.53], [-9.07, -5.14, 20.1], [-6.66, -2.51, 20.15], [-4.16, -0.38, 19.65]], "relaxed_positions_A": [[-3.25, -1.28, 6.75], [-4.87, -3.85, 7.64], [-4.86, -1.28, 9.44], [-6.48, -3.85, 10.35], [-3.24, -1.28, 12.21], [-4.85, -3.86, 13.14], [-4.86, -1.28, 14.93], [-6.23, -3.84, 16.06], [-2.99, -1.36, 17.44], [-4.5, -3.15, 19.05], [-6.49, -6.42, 6.75], [-4.87, 1.29, 7.64], [-4.86, 3.86, 9.44], [-6.48, 1.29, 10.35], [-6.47, -6.43, 12.21], [-4.85, 1.28, 13.14], [-8.09, -6.31, 15.0], [-6.46, 1.3, 15.87], [-6.61, -6.45, 17.69], [-5.04, 1.74, 18.92], [-6.49, 3.86, 6.75], [-1.63, -3.85, 7.64], [-1.63, -1.28, 9.44], [-3.24, -3.85, 10.35], [-6.47, 3.86, 12.21], [-1.62, -3.86, 13.14], [-1.65, -1.28, 14.89], [-3.19, -3.95, 15.86], [-6.49, 3.74, 17.89], [-1.68, -4.48, 18.58], [-3.25, -6.42, 6.75], [-1.63, 1.29, 7.64], [-4.86, -6.42, 9.44], [-3.24, 1.29, 10.35], [-3.24, -6.43, 12.21], [-4.85, -9.0, 13.14], [-4.91, -6.43, 14.98], [-3.33, 1.31, 15.9], [-3.81, -6.53, 17.97], [-1.64, 0.67, 19.04], [-6.49, -1.28, 6.75], [-8.1, -3.85, 7.64], [-8.1, -1.28, 9.44], [-3.24, -8.99, 10.35], [-6.47, -1.28, 12.21], [-8.09, -3.86, 13.14], [-8.13, -1.41, 15.36], [-3.5, -9.09, 16.03], [-6.01, -1.02, 17.97], [-8.08, -3.54, 18.28], [-5.06, -3.63, 33.6], [-7.46, -6.5, 33.6], [-1.88, -3.09, 33.58], [-0.9, -1.89, 33.59], [-4.65, -6.34, 32.9], [-6.65, 4.08, 32.38], [-2.63, -3.93, 32.38], [-5.56, -7.44, 31.98], [-3.71, -5.26, 31.98], [-3.01, -1.21, 31.92], [-2.04, 1.23, 31.25], [-3.97, 2.78, 31.25], [-3.99, -3.65, 31.25], [-2.06, -5.2, 31.25], [-6.25, -5.07, 30.6], [-6.92, 3.75, 30.57], [-2.35, -3.6, 30.57], [-5.81, -7.74, 30.19], [-3.46, -4.96, 30.2], [-1.4, -2.5, 29.66], [-1.86, 0.18, 28.78], [-4.19, -2.6, 28.78], [-5.2, -7.01, 28.78], [-4.07, -5.69, 28.78], [-1.4, -2.5, 27.91], [-3.46, -4.96, 27.36], [-5.82, -7.74, 27.36], [-2.34, -3.59, 26.98], [-0.46, -1.4, 26.98], [-6.26, -5.06, 26.98], [-2.06, -5.2, 26.29], [-3.97, -3.65, 26.29], [-3.97, 2.77, 26.29], [-2.06, 1.23, 26.29], [-3.02, -1.21, 25.59], [-3.69, -5.26, 25.6], [-5.58, -7.44, 25.6], [-2.58, -3.89, 25.22], [-6.69, 4.04, 25.22], [-4.64, -6.35, 24.66], [-5.07, -3.67, 23.8], [-7.47, -6.5, 23.76], [-1.95, -3.17, 23.79], [-0.83, -1.82, 23.77], [-4.66, -6.35, 22.92], [-6.68, 4.04, 22.32], [-2.57, -3.91, 22.38], [-5.64, -7.43, 21.98], [-3.66, -5.27, 22.02], [-2.99, -1.23, 21.94], [-2.02, 1.3, 21.35], [-4.04, 2.69, 21.18], [-4.02, -3.71, 21.37], [-2.02, -5.14, 21.21], [-6.31, -5.1, 20.81], [-0.52, -1.29, 20.53], [-2.42, -3.51, 20.64], [-5.85, -7.72, 20.12], [-3.49, -5.0, 20.21], [-1.52, -2.37, 19.68], [-8.3, -1.06, 33.6], [-4.22, -9.07, 33.6], [-5.11, -0.52, 33.58], [-4.14, 0.68, 33.59], [-7.88, -3.77, 32.9], [-3.41, 1.51, 32.38], [-5.86, -1.36, 32.38], [-8.8, -4.87, 31.98], [-6.95, -2.69, 31.98], [-6.25, 1.36, 31.92], [-5.28, 3.8, 31.25], [-0.73, 0.21, 31.25], [-7.23, -1.08, 31.25], [-5.3, -2.63, 31.25], [-3.01, -7.64, 30.6], [-3.68, 1.18, 30.57], [-5.59, -1.03, 30.57], [-9.04, -5.17, 30.19], [-6.7, -2.39, 30.2], [-4.64, 0.08, 29.66], [-5.1, 2.75, 28.78], [-7.42, -0.03, 28.78], [-8.44, -4.44, 28.78], [-7.3, -3.12, 28.78], [-4.64, 0.07, 27.91], [-6.69, -2.39, 27.36], [-9.05, -5.17, 27.36], [-5.58, -1.02, 26.98], [-3.69, 1.17, 26.98], [-3.02, -7.63, 26.98], [-5.3, -2.63, 26.29], [-7.21, -1.08, 26.29], [-0.74, 0.2, 26.29], [-5.3, 3.8, 26.29], [-6.25, 1.36, 25.59], [-6.93, -2.69, 25.6], [-8.82, -4.87, 25.6], [-5.82, -1.32, 25.22], [-3.46, 1.47, 25.22], [-7.88, -3.78, 24.66], [-8.28, -1.07, 23.78], [-4.21, -9.04, 23.8], [-5.21, -0.58, 23.77], [-4.08, 0.75, 23.79], [-7.88, -3.77, 22.89], [-3.47, 1.47, 22.37], [-5.81, -1.29, 22.31], [-8.79, -4.9, 21.95], [-6.95, -2.63, 21.97], [-6.32, 1.38, 22.01], [-5.35, 3.77, 21.17], [-0.72, 0.27, 21.33], [-7.15, -1.03, 21.14], [-5.33, -2.7, 21.35], [-2.98, -7.59, 20.92], [-3.59, 1.02, 20.63], [-5.45, -1.13, 20.52], [-9.07, -5.09, 20.12], [-6.67, -2.46, 20.15], [-4.18, -0.32, 19.65]], "largest_force_eV_per_A": 0.075}, "run_times": ["structure search with the learned potential PET-MAD and D3 (170 atoms): 417 s on 16 vCPUs (AMD EPYC).", "r²SCAN+rVV10 relaxation of a slab in our DFT code, 5 runs (50 to 170 atoms): 73 to 1,309 s each on 16 vCPUs (Intel Xeon).", "r²SCAN+rVV10 single point of a slab in our DFT code, 5 runs (50 to 170 atoms): 55 to 381 s each on 16 vCPUs (Intel Xeon)."]}